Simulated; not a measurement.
{"formula": "Cu2HfTeSe2", "space_group": "C2/m", "property": "orbital make-up of the electronic states", "method": {"name": "r²SCAN, with Löwdin's projections of the states", "program": "our DFT code", "known_error": "In our tests on 61 crystals, our DFT code and VASP agreed within 0.05 eV on a centre and 1 point on a share nine times in ten, but another choice of orbitals often changes a share by 10 to 60% of itself, and typically moves a centre by 0.1 eV, or by 0.3 for an early metal's d and 0.7 for a metal's p."}, "notes": ["Our DFT code projects the states on free atoms' orbitals, made orthogonal by Löwdin's method, and our own script averages over energy, so counts and shares are approximate.", "A shell's centre is the mean energy of the middle 80% of its filled states, over all its element's atoms, and its marks are the means around their 10% and 90% points. Its count includes its share of the bonds, so a formally empty shell has one too.", "Energies are from the valence-band top, and states are counted down to −12 eV, or −17 for Hf 5d, Te 5s, Te 5p and Se 4p. A shell may have gaps between its marks, so its centre is a mean and needn't be a level. Weight in a distant band can pull a mark far out, and the centre too.", "The shares of the highest filled and the lowest empty state are means over any states that are degenerate with them. Those within 0.3 eV can differ, since a flatter band nearby can outweigh that state.", "The rest of the states lies in shells that aren't named, such as most elements' outer s, or in no orbital, as between the atoms. Most metals' empty p shells aren't projected on, so their neighbours' counts and shares take in part of that weight.", "These states are calculated without spin–orbit coupling, which would split Hf 5d, Se 4p and Te 5p.", "The remaining notes are on the crystal's structure and ground state.", "r²SCAN puts Cu's and Ag's filled d levels too high, so such a compound's gap is typically 0.6 to 1.1 eV too narrow, and can close."], "structure": {"cell": {"a": 19.771, "b": 3.958, "c": 7.204, "beta": 100.06}, "sites": [["Cu", "4i", 0.0467, 0, 0.1555], ["Cu", "4i", 0.2882, 0, 0.5765], ["Hf", "4i", 0.3593, 0, 0.9551], ["Te", "4i", 0.2505, 0, 0.2166], ["Se", "4i", 0.0793, 0, 0.8407], ["Se", "4i", 0.4135, 0, 0.6605]], "relaxed_in": "r²SCAN", "starting_structure": "a calculated one from the Open Quantum Materials Database"}, "values": {"filled_shells": {"Cu 3d": {"electrons_per_atom": 9.7, "centre_eV": -2.9, "lower_mark_eV": -4.3, "upper_mark_eV": -1.6}, "Hf 5d": {"electrons_per_atom": 2.9, "centre_eV": null, "lower_mark_eV": null, "upper_mark_eV": -1.4}, "Te 5s": {"electrons_per_atom": 1.7, "centre_eV": -12.18, "lower_mark_eV": -12.8, "upper_mark_eV": -8.8}, "Te 5p": {"electrons_per_atom": 4.6, "centre_eV": -3.76, "lower_mark_eV": -6.1, "upper_mark_eV": -1.2}, "Se 4p": {"electrons_per_atom": 4.6, "centre_eV": -3.71, "lower_mark_eV": -5.6, "upper_mark_eV": -1.4}}, "shares_within_0.3_eV_of_the_valence_band_top_percent": {"Te 5p": 51, "Cu 3d": 22, "Se 4p": 14, "Hf 5d": 11, "the rest": 3}, "shares_within_0.3_eV_of_the_conduction_band_bottom_percent": {"Hf 5d": 69, "Se 4p": 11, "Cu 3d": 5, "Te 5p": 4, "Te 5s": 1, "the rest": 11}, "shares_of_the_highest_filled_state_percent": {"Te 5p": 55, "Cu 3d": 20, "Se 4p": 13, "Hf 5d": 9, "the rest": 2}, "shares_of_the_lowest_empty_state_percent": {"Hf 5d": 71, "Se 4p": 11, "Cu 3d": 4, "Te 5p": 2, "Te 5s": 1, "the rest": 12}}, "ground_state": {"method": "r²SCAN", "program": "our DFT code", "energy_above_hull_meV_per_atom": 49, "magnetic_order": "none"}, "notes_on_the_results": {"notes": ["Part of Hf 5d lies far down, among the s bands, which pull its lower mark down to −9.9 eV, and can pull its centre too, which comes out at −3.75 eV, so neither is given as a value."]}, "run_times": {"this_property": ["Our DFT code, r²SCAN single point with density of states (12 atoms, 256 k-points, 1,568-point k-mesh for the density of states): 96 s on 16 vCPUs (AMD EPYC)."]}}